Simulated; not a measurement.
{"formula": "KCdInCl4", "space_group": "P2_1/m", "property": "Bader charges", "method": {"name": "r²SCAN+rVV10, with Bader's analysis of the density", "program": "our DFT code", "known_error": "In our tests on over 100 crystals, our DFT code's and VASP's mean charges of an element differed by 0.01 e in the median, and by about 0.3 e at most, in perchlorates, where our DFT code's match a calculation with all the electrons."}, "notes": ["A Bader charge is not an oxidation state: in a salt it's usually smaller, and in an alloy it also counts how the atoms share the space.", "Our own script averages the atoms' charges, and gives any maximum of the density on a bond between two like atoms of a non-metal or metalloid to those atoms.", "The remaining notes are on the crystal's structure and ground state.", "The gap of a halide in r²SCAN+rVV10 is typically 25 to 35% too narrow, by our tests."], "values": {"mean_charges_e": {"K": 0.86, "Cd": 1.11, "In": 0.83, "Cl": -0.7}, "mean_basin_volumes_Å3": {"K": 21.3, "Cd": 19.1, "In": 30.1, "Cl": 34.2}}, "structure": {"cell": {"a": 7.275, "b": 7.031, "c": 8.561, "beta": 108.57}, "sites": [["K", "2e", 0.219, 0.25, 0.0578], ["Cd", "2e", 0.7649, 0.25, 0.2034], ["In", "2e", 0.2588, 0.25, 0.5583], ["Cl", "2e", 0.5642, 0.25, 0.9107], ["Cl", "2e", 0.5679, 0.25, 0.3875], ["Cl", "4f", -0.0086, 0.0089, 0.7446]], "relaxed_in": "r²SCAN+rVV10", "starting_structure": "a calculated one from the Alexandria database"}, "ground_state": {"method": "r²SCAN+rVV10", "program": "our DFT code", "energy_above_hull_meV_per_atom": 95, "magnetic_order": "none"}, "run_times": {"this_property": ["Our DFT code, r²SCAN+rVV10 single point with Bader charges (14 atoms, 96 k-points): 16 s on 16 vCPUs (Intel Xeon)."]}}